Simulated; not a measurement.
{"material": "amorphous Sn₄₉Zn₂₆In₂₅ oxide", "nominal_atomic_percent": {"In": 9.56, "O": 61.76, "Sn": 18.74, "Zn": 9.94}, "how_its_cells_were_made": "The learned potential PET-MAD-S 1.6 cooled 6 melts of about 101 atoms (starting temperature 3400 to 3900 K) at 75 to 230 K/ps, with its pressure corrected to DFT's, to 45% of their starting temperature, and then to 300 K in a few ps. VASP, in r²SCAN+rVV10 without spin, then relaxed each glass's atoms and volume at 0 K. Springs kept the hot anions from pairing. So fast a quench leaves more disorder than a real glass has, and the composition may really crystallise or unmix.", "cell": "Number 4 of 6. One cell's values scatter about the glass's.", "atoms_in_the_cell": {"In": 10, "O": 63, "Sn": 19, "Zn": 10}, "structure": {"method": "A learned potential's quench, last relaxed in r²SCAN+rVV10 by our DFT code.", "cubic_cell_side_angstrom": 10.937, "positions_angstrom": {"In": [[3.14, 3.43, 8.85], [3.18, 3.35, 1.25], [0.91, 1.36, 10.84], [1.1, 4.01, 5.82], [9.14, 4.09, 0.67], [8.52, 0.67, 9.61], [9.92, 8.22, 4.3], [9.58, 6.6, 7.57], [7.25, 7.06, 2.28], [8.92, 4.73, 4.93]], "O": [[5.93, 7.85, 8.72], [7.71, 5.73, 6.81], [4.46, 3.33, 10.43], [7.01, 4.97, 9.24], [6.11, 9.12, 6.06], [4.83, 4.66, 2.18], [6.39, 2.42, 3.38], [7.98, 5.91, 0.7], [2.79, 1.37, 9.53], [4.66, 6.19, 7.32], [0.63, 9.12, 5.21], [7.42, 10.4, 8.36], [4.56, 10.57, 8.03], [10.18, 4.63, 9.59], [0.5, 0.68, 4.16], [4.5, 1.68, 1.42], [3.18, 10.39, 4.5], [2.58, 3.04, 6.88], [8.55, 8.06, 6.06], [2.85, 6.7, 3.52], [9.89, 10.64, 7.19], [3.38, 7.74, 0.22], [5.24, 6.13, 10.75], [6.62, 0.81, 10.58], [5.68, 6.46, 4.86], [9.47, 2.92, 4.05], [7.15, 3.56, 5.55], [1.11, 3.99, 3.72], [7.34, 3.17, 0.82], [4.36, 4.27, 5.02], [8.36, 8.64, 3.01], [8.09, 0.35, 2.19], [2.56, 5.51, 9.2], [0.12, 7.91, 7.9], [1.62, 3.47, 10.55], [0.09, 2.24, 6.6], [2.33, 5.35, 1.36], [3.3, 8.21, 5.68], [10.34, 1.66, 9.44], [5.28, 7.72, 2.44], [2.65, 9.7, 2.14], [7.64, 5.31, 3.37], [10.32, 6.16, 4.33], [5.45, 10.61, 2.57], [3.3, 2.13, 4.03], [8.09, 0.02, 4.95], [9.55, 10.1, 10.61], [10.74, 5.17, 1.39], [0.56, 7.36, 10.74], [1.28, 10.21, 10.32], [5.28, 0.82, 5.67], [0.64, 7.9, 2.76], [8.73, 7.58, 9.12], [5.07, 3.08, 7.6], [4.36, 10.19, 10.52], [10.17, 4.69, 6.78], [6.94, 8.51, 0.47], [2.92, 8.38, 8.45], [1.88, 1.67, 1.86], [8.18, 2.57, 8.11], [1.89, 5.93, 6.05], [10.29, 2.3, 1.22], [2.16, 10.69, 7.04]], "Sn": [[7.19, 6.91, 10.1], [2.81, 10.33, 9.03], [3.53, 0.56, 2.84], [2.18, 8.75, 3.88], [0.48, 0.23, 6.09], [4.04, 6.45, 1.61], [6.58, 1.46, 1.6], [6.83, 3.94, 7.56], [4.16, 2.42, 5.82], [5.98, 4.33, 3.84], [0.16, 2.26, 3.03], [8.1, 9.97, 6.62], [0.87, 5.86, 2.92], [4.0, 6.95, 9.26], [4.27, 10.09, 6.16], [10.09, 3.13, 8.16], [0.96, 5.43, 10.57], [6.36, 7.22, 6.64], [3.75, 6.19, 5.44]], "Zn": [[5.89, 9.85, 9.32], [1.69, 8.72, 0.64], [5.04, 9.24, 1.13], [6.07, 4.26, 10.83], [7.88, 1.86, 4.55], [1.7, 7.83, 6.96], [4.66, 1.28, 10.33], [10.44, 8.68, 9.63], [7.07, 10.16, 3.54], [8.44, 9.7, 1.12]]}}, "density": {"method": "The volume that VASP's r²SCAN+rVV10 gave after the learned potential's quench.", "known_error": "It was 4% from the measured density (root mean square) in 45 oxide glasses and dense films.", "g_per_cm3": 6.43}, "thermal_conductivity": {"method": "Calculated by the harmonic theory of Allen and Feldman, in r²SCAN+rVV10 without spin, by our plane-wave PAW DFT code. That relaxed the cell's atoms again at its volume, to 0.003 eV/Å, and found its force constants by perturbation theory, at 500 eV and Γ. They were interpolated to 4×4×4 wavevectors, with the long-ranged forces of the Born charges. A mode's diffusivity sums its couplings to the others by the heat flux, and we gave that sum's delta function a Gaussian's standard deviation of 0.98 meV, which is four spacings of the lower half of the modes. The modes have Bose–Einstein statistics, and the structure is frozen at every temperature. Anharmonicity, the long free paths of sound waves, any electrons' heat and a film's interfaces are left out.", "known_error": "It usually reads low, and it failed its check on films. For about 55 bulk oxide glasses at room temperature, it gave a median 0.8 of the measured value, and 0.65 to 1.1 for eight in ten. About a quarter of those were measured as diffusivities, which we multiplied by our own heat capacities. For 19 oxide and nitride films the median was 0.8 too, but that range was 0.5 to 1.6, and it predicted the changes between one laboratory's films no better than assuming none. In–Zn and In–Ga–Zn oxides read 0.45 to 0.75, and no oxide of Hf or Zr could be checked. Other temperatures are nearly unchecked, and the cold values can be much lower still, as Si₃N₄'s was at 100 K.", "at_300_k_w_per_m_k": 0.796, "along_x_y_and_z_at_300_k_w_per_m_k": [0.766, 0.852, 0.768], "by_temperature_w_per_m_k": {"100 K": 0.46, "150 K": 0.596, "200 K": 0.688, "250 K": 0.752, "300 K": 0.796, "400 K": 0.849, "500 K": 0.879, "600 K": 0.896}}, "dielectric_response": {"method": "Perturbation theory in r²SCAN+rVV10 by our DFT code, on a shifted 2×2×2 mesh, with the ions' part from the harmonic modes at Γ. One soft mode can dominate that part in a cell.", "known_error": "These weren't themselves checked against measurements. In 356 oxide cells both constants were a median 2% above those of a method in VASP, whose static constant erred by about 25% against measured oxides. That one was 1.6 to 1.8 times too high for five of nine films with much La or Zr, and only 0.4 to 0.6 of the four highest measured constants, those of Nb₂O₅, SrTa₂O₆, LaLuO₃ and a bismuth borate.", "electronic_dielectric_constant": 4.4, "static_dielectric_constant": 14.4, "mean_born_charges_e": {"In": 3.32, "O": -2.08, "Sn": 3.99, "Zn": 2.21}}, "notes_on_the_results": {"remarks": ["1 of the 6 melts showed Bragg peaks at first, and ended amorphous only when cooled again, faster."]}, "run_times": ["r²SCAN+rVV10 relaxation, perturbation theory with a field and Allen–Feldman sums in our DFT code (102 atoms): 782 s on 16 vCPUs (AMD EPYC)."]}